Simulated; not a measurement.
{"formula": "CeTe2", "space_group": "P4/nmm", "property": "magnetic moments under pressure", "method": {"name": "r²SCAN+rVV10, from cells of slightly less and more volume with the shape and atoms relaxed, at 0 K", "program": "dft", "known_error": "In our tests of r²SCAN on three strongly magnetic metals, the net moment's fall with pressure was within 12% of the measured one in two of them, but three times too small in YFe₂, and in 29 crystals whose d ln m/d ln V was 1 or more, another meta-GGA found no magnetic order in half, and typically differed by a factor of two in the rest."}, "notes": ["The values leave out spin–orbit coupling.", "The remaining notes are on the crystal's structure and ground state.", "r²SCAN leaves the 4f electron of trivalent Ce at the Fermi level, which can make an insulator a metal. A partly filled 4f shell has several states in r²SCAN, and a calculation can end in one that is up to 0.1 eV per atom above the lowest.", "r²SCAN+rVV10 can give a metal moments that are too large, or that the real one lacks, and can choose the wrong order."], "caution": "Some of these results are doubtful; see the notes after them.", "structure": {"origin_choice": 2, "cell": {"a": 4.512, "c": 9.147}, "sites": [["Ce", "2c", 0.25, 0.25, 0.2732], ["Te", "2a", 0.75, 0.25, 0], ["Te", "2c", 0.25, 0.25, 0.6331]], "relaxed_in": "r²SCAN+rVV10", "starting_structure": "a calculated one from the Materials Project"}, "values": {"log_moment_slope_with_log_volume": null, "hydrostatic_bulk_modulus_GPa": null}, "ground_state": {"method": "r²SCAN+rVV10", "program": "dft", "energy_above_hull_meV_per_atom": 6, "magnetic_order": "antiferromagnetic", "kind_of_order_is_decided_in_this_method": false}, "notes_on_the_results": {"notes": ["Under pressure the cell's shape doesn't follow smoothly, so the numbers that follow may be far off, and don't count as results. With 2% less and more volume (steps of 0.02 in ln V), and the shape and atoms relaxed, in the same magnetic order, the pressure changes by +1.57 and −1.32 GPa, which is a bulk modulus of 72.2 GPa. Each 1% of volume changes a by 0.28% and c by 0.43%. The integral of the spin density's size, which is 0.37 μB per atom, changes by −0.41% when squeezed and by +0.41% when stretched, so d ln m/d ln V is 0.20.", "Its elastic constants didn't settle whether the structure is mechanically stable, and these results are for it with its symmetry kept.", "The remaining notes are on the crystal's structure and ground state.", "The magnetic order is undecided, since the lowest states are too close to rank with confidence.", "A distortion to a lower symmetry strains the crystal by up to 0.8%, which is averaged out in the structure that is given."]}, "run_times": {"this_property": ["r²SCAN+rVV10 relaxation in a fixed cell, 8 runs (12 atoms, 240 k-points, spin-polarised): from 4.6 min to 10 min (both of those: 3 steps) on 16 vCPUs (Intel Xeon), summing to 56 min."]}}